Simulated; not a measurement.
{"formula": "EuLu2Po4", "space_group": "P2/m", "property": "electric field gradients and quadrupole couplings", "method": {"name": "r²SCAN+rVV10", "program": "dft", "known_error": "In our tests on 74 crystals, none a known magnet or with a U, 83 quadrupole couplings lay typically 10% from the measured ones, but small ones can be far off, and in four salts with nearly degenerate d orbitals Fe's Mössbauer splittings were mostly 1.6 to 3 times too large."}, "notes": ["The gradients are for atoms at rest. Vzz is the tensor's principal value of largest size. A coupling is the size of eQVzz/h, for the isotope's tabulated quadrupole moment Q (Stone, IAEA, INDC(NDS)-0833, 2021). A site's number counts its element's sites in the structure's order.", "Spin–orbit coupling is left out, which can move the gradients at and beside Eu, Lu and Po. In our tests it moved some heavy elements' by next to nothing, and Bi's in Bi₂Se₃ by over half.", "We haven't compared a gradient at Eu with measurement, so the known error doesn't cover it.", "We haven't compared a gradient at Po1 and Po2 with measurement, so the known error doesn't cover it.", "The gradients are those of the magnetic state, whose order, uneven filling of the orbitals or slight distortion can give a site a gradient or an asymmetry that the structure's symmetry forbids. Where it makes a site's atoms differ, the largest is given. An NQR line leaves out the hyperfine field of that order, which would split it.", "The remaining notes are on the crystal's structure and ground state.", "Nearly all the compounds of Po from which the hull is built are copies of like elements' compounds, so a missing competing phase is likelier than usual.", "r²SCAN puts Eu's filled 4f levels too high, which narrows the gap of a compound of divalent Eu or closes it, and its volume can be 5% too small."], "caution": "The crystal's structure or ground state is in some doubt; see the notes after the results.", "values": {"sites": {"Eu": {"Vzz_1e21_V_per_m2": -4.2, "asymmetry": 0.35, "Vzz_axis": "towards a neighbouring Po", "isotope": "151Eu", "quadrupole_coupling_size_MHz": 91.6, "highest_NQR_line_MHz": 26.9}, "Lu1": {"Vzz_1e21_V_per_m2": 5.02, "asymmetry": 0.3, "isotope": "175Lu", "quadrupole_coupling_size_MHz": 424, "highest_NQR_line_MHz": 89.9}, "Lu2": {"Vzz_1e21_V_per_m2": -7.81, "asymmetry": 0.03, "isotope": "175Lu", "quadrupole_coupling_size_MHz": 659, "highest_NQR_line_MHz": 141}, "Po1": {"Vzz_1e21_V_per_m2": -2.49, "asymmetry": 0.31}, "Po2": {"Vzz_1e21_V_per_m2": -5.81, "asymmetry": 0.39}}}, "structure": {"cell": {"a": 7.58, "b": 4.433, "c": 7.963, "beta": 107.82}, "sites": [["Eu", "1a", 0, 0, 0], ["Lu", "1f", 0, 0.5, 0.5], ["Lu", "1g", 0.5, 0, 0.5], ["Po", "2m", 0.2497, 0, 0.734], ["Po", "2n", 0.2668, 0.5, 0.262]], "relaxed_in": "r²SCAN+rVV10", "starting_structure": "a guess, made by putting other elements into another crystal's structure, with its cell estimated from like compounds, by learned potentials and a fit to DFT's volumes"}, "ground_state": {"method": "r²SCAN+rVV10", "program": "dft", "energy_above_hull_meV_per_atom": 18, "magnetic_order": "ferromagnetic", "kind_of_order_is_decided_in_this_method": false}, "notes_on_the_results": {"notes": ["At Lu1, Lu2, Po1 and Po2, a coarser mesh of k-points may change the gradient by up to a quarter, or by 0.04 × 10²¹ V/m² where it is small.", "The remaining notes are on the crystal's structure and ground state.", "The magnetic order is undecided, since the lowest states are too close to rank with confidence.", "The ground state's bands, in r²SCAN+rVV10, touch or overlap only slightly, and that functional can close a real gap.", "Spin–orbit coupling takes the ground state's density of states at the Fermi level from 0.05 to 0.10 per eV per atom.", "r²SCAN+rVV10 can choose the wrong magnetic order in a metal."]}, "run_times": {"this_property": ["r²SCAN+rVV10 single point with electric field gradients, 2 runs (7 atoms, spin-polarised): 2.5 min (756 k-points) and 5.3 min (1,584 k-points) on 16 vCPUs (Intel Xeon)."]}}